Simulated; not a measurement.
{"formula": "MgZnO2", "space_group": "Pmc2_1", "property": "a dopant's or impurity's charge states, levels and formation energy", "of": {"defect": "interstitial Ru"}, "series": ["Guests between the atoms in MgZnO2 (Pmc2_1)", "Ru between the atoms in different crystals"], "results": {"r²SCAN": {"method": {"name": "r²SCAN supercell at one k-point, searched from several starting structures in PBEsol, corrected for its size, and set against HSE06's band edges, with the energies of the states that are stable or nearly so from a larger supercell of 160 atoms", "program": "VASP 6.6.1 for the supercells and the alignment of the band edges, and our DFT code for the host's permittivities, gap in HSE06 and competing phases, with our own scripts for the search, the relaxations and the size correction", "known_error": "As it's run here, against 10 measured levels of interstitials (all in Si or Ge), this method was 0.08 eV off on average, or 7% of the gap (18% at worst), where guessing mid-gap is 27% off. Any that it didn't find in the gap (2) count as at its edge. That passed our mark. As it's run here, against 33 measured levels of 4d and 5d metals on a site (21 in Si or Ge), this method was 0.18 eV off on average, or 14% of the gap (35% at worst), and mostly too high, where guessing mid-gap is 26% off. Any that it didn't find in the gap (5) count as at its edge. That passed our mark. The tests of the method as it's run here weren't blind: the calculation, and our rules for which values count, were refined after results on those cases had been seen, though nothing was fitted to them. Formation energies were checked only for 8 interstitial 3d metals in Si, and were 0.43 eV (16%) from measured ones on average, and mostly too low.", "formation_energies": "They are VASP's, all lowered by 0.19 eV, which is our DFT code's difference from it on single points at a charge of +2, each with its own elements. That is because VASP's PAW files here are lighter. At a charge of +4 the shifted energy still lies about 0.15 eV above our DFT code's."}, "values": {"host_band_gap_in_HSE06_eV": 3.87, "stable_charges": [4, 3, 2, 1, 0], "transition_levels": [{"charges": "+4/+3", "above_valence_band_eV": 0.47, "below_conduction_band_eV": 3.4}, {"charges": "+3/+2", "above_valence_band_eV": 1.17, "below_conduction_band_eV": 2.7}, {"charges": "+2/+1", "above_valence_band_eV": 2.91, "below_conduction_band_eV": 0.96}, {"charges": "+1/0", "above_valence_band_eV": 3.08, "below_conduction_band_eV": 0.79}], "formation_energy_with_fermi_level_at_valence_band_top_eV": {"+5": -0.72, "+4": -1.36, "+3": -0.9, "+2": 0.28, "+1": 3.18, "0": 6.26, "-1": 10.64}, "formation_energy_with_fermi_level_in_mid_gap_eV": 4.14, "growth_for_these_energies": {"favours_the_defect": "most", "chemical_potentials_from_elements_at_0_K_eV": {"Ru": 0.0}, "in_equilibrium_with": ["elemental Ru"]}, "unpaired_electrons": {"+4": 2, "+3": 1, "+2": 0, "+1": 3, "0": 2}, "capture_of_a_carrier": {"charge_before": 3, "captures": "electron", "zero_phonon_line_eV": 2.7, "relaxation_energy_eV": 0.96, "mean_phonon_energy_meV": null, "huang_rhys_factor": null, "classical_barrier_to_nonradiative_capture_eV": null, "emission_peak_if_radiative_eV": 1.73, "emission_width_at_300_K_eV": null}}, "bader_charges": {"method": "Bader's partition of r²SCAN's density in our DFT code, on VASP's structures and spins, in units of e. They are usually much smaller than formal charges.", "by_the_cell's_charge": {"+4": {"guest": 1.64, "nearest_neighbours": [{"element": "O", "count": 6, "mean_charge": -1.31, "in_the_perfect_crystal": -1.5}]}, "+3": {"guest": 1.28, "nearest_neighbours": [{"element": "Zn", "count": 1, "mean_charge": 1.26, "in_the_perfect_crystal": 1.27}, {"element": "O", "count": 6, "mean_charge": -1.36, "in_the_perfect_crystal": -1.5}]}, "+2": {"guest": 0.9, "nearest_neighbours": [{"element": "Mg", "count": 1, "mean_charge": 1.73, "in_the_perfect_crystal": 1.74}, {"element": "Zn", "count": 2, "mean_charge": 1.24, "in_the_perfect_crystal": 1.27}, {"element": "O", "count": 6, "mean_charge": -1.41, "in_the_perfect_crystal": -1.5}]}, "+1": {"guest": 0.61, "nearest_neighbours": [{"element": "O", "count": 2, "mean_charge": -1.36, "in_the_perfect_crystal": -1.5}]}, "0": {"guest": 0.21, "nearest_neighbours": [{"element": "Zn", "count": 1, "mean_charge": 0.85, "in_the_perfect_crystal": 1.27}, {"element": "O", "count": 2, "mean_charge": -1.38, "in_the_perfect_crystal": -1.5}]}}}, "second_code": {"method": "Our DFT code repeated the stable states in r²SCAN as single points on VASP's structures and spins, with its own PAW files and its own energies of the elements. It then searched each for a lower electronic state, with the spin free and the atoms held. The structures, the band edges, any change in a larger supercell and any hydrogen-like estimate are taken from the first calculation, so those aren't checked.", "levels_above_valence_band": {"(+4/+3)": {"VASP_eV": 0.47, "dft_eV": 0.54, "difference_as_percent_of_the_gap": 2.0}, "(+3/+2)": {"VASP_eV": 1.17, "dft_eV": 1.24, "difference_as_percent_of_the_gap": 1.7}, "(+2/+1)": {"VASP_eV": 2.91, "dft_eV": 2.93, "difference_as_percent_of_the_gap": 0.7}, "(+1/0)": {"VASP_eV": 3.08, "dft_eV": 3.1, "difference_as_percent_of_the_gap": 0.4}}, "formation_energy_from_the_elements_in_mid_gap": {"VASP_eV": 4.33, "dft_eV": 4.14, "difference_as_percent": -4.4}, "search_by_charge": {"+4": "It found no state more than 0.05 eV lower.", "+3": "It found no state more than 0.05 eV lower.", "+2": "It found no state more than 0.05 eV lower.", "+1": "It found no state more than 0.05 eV lower.", "0": "It found no state more than 0.05 eV lower."}}, "g0w0": {"method": "Our DFT code ran G₀W₀ from r²SCAN, without spin–orbit coupling, on the host's own cell, with a k-mesh of 4×3×3, and on the defect's closed shells, with the supercell's 64 sites and one k-point. A closed shell's quasiparticle gives the level with the atoms held, and our own code corrects that for the cell's size, taking its charge as a point. VASP's energy of the relaxation that follows is added where an electron leaves, and subtracted where one arrives. A level that takes several electrons at once is the mean of its steps. These levels weren't converged in the cell's size or checked against measurements, and a d or f level can depend strongly on the functional from which G₀W₀ starts.", "host's_gap_eV": 4.8, "levels": {"(+3/+2)": {"r²SCAN's_level_as_percent_of_HSE06's_gap": 30, "G₀W₀'s_level_above_its_valence_band_eV": 1.69, "as_percent_of_its_gap": 35, "steps": [{"from_charge": 2, "to_charge": 3, "G₀W₀'s_level_with_the_atoms_held_eV": 0.57, "r²SCAN's_relaxation_energy_eV": 1.11}]}}}}, "HSE06": {"method": {"name": "HSE06 supercell at one k-point, with the atoms relaxed from where r²SCAN left them after a search in PBEsol, and also from where the other hybrid did, and corrected for its size, with r²SCAN's changes of energy in a larger supercell of 160 atoms", "program": "Our DFT code, after the semilocal runs in VASP 6.6.1, with our own scripts for the search, the relaxations and the size correction", "known_error": "As it's run here, against 9 measured levels of interstitials (all in Si or Ge), this method was 0.13 eV off on average, or 12% of the gap (28% at worst), where guessing mid-gap is 26% off. Any that it didn't find in the gap (2) count as at its edge. That missed our pass mark, since it lacked over a fifth of the levels. It gave no value for 1 more. As it's run here, against 33 measured levels of 4d and 5d metals on a site (21 in Si or Ge), this method was 0.12 eV off on average, or 10% of the gap (32% at worst), and mostly too high, where guessing mid-gap is 26% off. Any that it didn't find in the gap (6) count as at its edge. That passed our mark. The tests of the method as it's run here weren't blind: the calculation, and our rules for which values count, were refined after results on those cases had been seen, though nothing was fitted to them."}, "values": {"host_band_gap_eV": 3.87, "stable_charges": [4, 3, 2, 0], "further_charges_may_be_stable": true, "transition_levels": [{"charges": "+4/+3", "above_valence_band_eV": 0.35, "below_conduction_band_eV": 3.52}, {"charges": "+3/+2", "above_valence_band_eV": 1.11, "below_conduction_band_eV": 2.76}, {"charges": "+2/0", "above_valence_band_eV": 3.15, "below_conduction_band_eV": 0.72}], "capture_of_a_carrier": {"charge_before": 3, "captures": "electron", "zero_phonon_line_eV": 2.76, "relaxation_energy_eV": 1.04, "mean_phonon_energy_meV": null, "huang_rhys_factor": null, "classical_barrier_to_nonradiative_capture_eV": null, "emission_peak_if_radiative_eV": 1.72, "emission_width_at_300_K_eV": null}}}, "DD-RSH-CAM": {"method": {"name": "DD-RSH-CAM supercell at one k-point, with the atoms relaxed from where r²SCAN left them after a search in PBEsol, and corrected for its size, with r²SCAN's changes of energy in a larger supercell of 160 atoms", "program": "Our DFT code, after the semilocal runs in VASP 6.6.1, with our own scripts for the search, the relaxations and the size correction", "known_error": "As it's run here, against 9 measured levels of interstitials (all in Si or Ge), this method was 0.23 eV off on average, or 20% of the gap (54% at worst), and mostly too high, where guessing mid-gap is 26% off. Any that it didn't find in the gap (2) count as at its edge. That missed our pass mark, since it lacked over a fifth of the levels. It gave no value for 1 more. As it's run here, against 31 measured levels of 4d and 5d metals on a site (21 in Si or Ge), this method was 0.17 eV off on average, or 13% of the gap (32% at worst), and mostly too high, where guessing mid-gap is 25% off. Any that it didn't find in the gap (6) count as at its edge. That passed our mark. It gave no value for 2 more. The tests of the method as it's run here weren't blind: the calculation, and our rules for which values count, were refined after results on those cases had been seen, though nothing was fitted to them."}, "values": {"host_band_gap_eV": 5.73, "stable_charges": [5, 4, 3, 2, 1, 0], "transition_levels": [{"charges": "+5/+4", "above_valence_band_eV": 0.21, "below_conduction_band_eV": 5.52}, {"charges": "+4/+3", "above_valence_band_eV": 1.49, "below_conduction_band_eV": 4.24}, {"charges": "+3/+2", "above_valence_band_eV": 2.39, "below_conduction_band_eV": 3.34}, {"charges": "+2/+1", "above_valence_band_eV": 4.44, "below_conduction_band_eV": 1.29}, {"charges": "+1/0", "above_valence_band_eV": 4.63, "below_conduction_band_eV": 1.11}], "capture_of_a_carrier": {"charge_before": 3, "captures": "electron", "zero_phonon_line_eV": 3.34, "relaxation_energy_eV": 1.1, "mean_phonon_energy_meV": null, "huang_rhys_factor": null, "classical_barrier_to_nonradiative_capture_eV": null, "emission_peak_if_radiative_eV": 2.24, "emission_width_at_300_K_eV": null}}}}, "agreement": "The functionals r²SCAN, HSE06 and DD-RSH-CAM agree that this defect can turn positive (a donor level), but not on its charges: in r²SCAN it is stable at a charge of +4, +3, +2, +1 and 0; in HSE06 at +4, +3, +2 and 0; in DD-RSH-CAM at +5, +4, +3, +2, +1 and 0. A level counts here however deep it is, and needn't dope the crystal. Further charges may be stable in HSE06. Of the levels that can be compared, (+4/+3) differs most: r²SCAN, HSE06 and DD-RSH-CAM put it 12%, 9% and 26% of the way up their gaps, and differ by 17% of the gap. These results aren't independent: the hybrids start from r²SCAN's structures and spins, or from each other's, and try no other charge, and r²SCAN takes HSE06's band edges.", "formation_energy_from_the_elements_in_mid_gap": {"about": "The guest comes from its element at 0 K, and any atom that it replaces returns to its own, so no compound limits their chemical potentials. The Fermi level is in the middle of HSE06's gap, and each method has its own lowest charge there. The elements have r²SCAN's structures and magnetic orders in each method, but for weak moments and moves worth under 0.05 eV, and any change that r²SCAN found in a larger supercell is added in each. Unless it's noted otherwise, the r²SCAN and rev-vdW-DF2 values are VASP's, shifted by our DFT code's difference from it on single points in r²SCAN. The HSE06 value comes from the same code and supercells as its levels, with no dispersion forces. The rev-vdW-DF2 value comes from single points in VASP on r²SCAN's structures and spins, at each charge within 0.5 eV of the lowest in r²SCAN. HSE06's and rev-vdW-DF2's formation energies haven't been checked against measurements. HSE06's value rests on elemental Ru, and a hybrid is poorly suited to a metal with partly filled d bands.", "r²SCAN": {"program": "VASP, shifted towards our DFT code", "charge": 2, "energy_eV": 4.14}, "HSE06": {"program": "our DFT code", "charge": 2, "energy_eV": 3.7, "by_charge_with_fermi_level_at_valence_band_top_eV": {"+4": -1.62, "+3": -1.27, "+2": -0.16, "0": 6.13}}, "rev-vdW-DF2": {"program": "VASP, shifted towards our DFT code", "charge": 2, "energy_eV": 4.44}, "agreement": {"on_the_sign": "they agree", "spread_eV": 0.74, "spread_as_percent_of_the_mean_size": 18}}, "explaining_quantities": {"about": "These are for the first supercell, and the charges that came out stable, except those whose energy is only an estimate. Each functional relaxes from the last one's structure, and stops once it's predicted to gain under 8 meV more (16 in r²SCAN, after its first step), so distances may be a few hundredths of an Å off its own minimum, or still the last one's. One k-point can split bonds that should be equal, by as much as 6% for a soft centre in a narrow gap, and so a splitting of that size doesn't show a real distortion. A guest's move off its site may be false too. Orbitals are Kohn–Sham ones at the supercell's one k-point, which misses the band edges, and count from that functional's own valence-band top with no correction for the cell's charge, so they aren't transition levels. The nearest atoms needn't all be bonded.", "host_band_edges_on_r²SCAN's_structure_with_the_mean_potentials_aligned": {"r²SCAN": {"valence_band_top_eV": 0.0, "conduction_band_bottom_eV": 2.66}, "HSE06": {"valence_band_top_eV": -0.92, "conduction_band_bottom_eV": 2.95}}, "host_static_permittivity_in_r²SCAN_principal_values": [6.5, 6.9, 7.7], "r²SCAN": {"moments_and_shares": "within VASP's atomic spheres", "by_charge": {"+4": {"nearest_atoms_Å": {"O": [1.98, 2.0, 2.08, 2.1, 2.12, 2.13]}, "largest_move_of_a_host_atom_Å": 0.81, "the_cell's_moment_μB": 2, "moment_on_the_guest_μB": 1.47, "highest_filled_orbital": {"eV": 0.41, "percent_on_the_guest": 68}, "lowest_empty_orbital": {"eV": 1.08, "percent_on_the_guest": 72}}, "+3": {"nearest_atoms_Å": {"O": [2.05, 2.05, 2.15, 2.18, 2.18, 2.2], "Zn": [2.47], "Mg": [2.55, 2.55]}, "largest_move_of_a_host_atom_Å": 0.75, "the_cell's_moment_μB": 1, "moment_on_the_guest_μB": 0.81, "highest_filled_orbital": {"eV": 0.97, "percent_on_the_guest": 71}, "lowest_empty_orbital": {"eV": 1.75, "percent_on_the_guest": 78}}, "+2": {"nearest_atoms_Å": {"O": [2.17, 2.19, 2.19, 2.2, 2.21, 2.22], "Mg": [2.4, 2.71], "Zn": [2.41, 2.41]}, "largest_move_of_a_host_atom_Å": 0.39, "the_cell's_moment_μB": 0, "highest_filled_orbital": {"eV": 1.32, "percent_on_the_guest": 71}, "lowest_empty_orbital": {"eV": 3.23, "percent_on_the_guest": 6}}, "+1": {"nearest_atoms_Å": {"O": [1.93, 1.95, 2.39], "Zn": [2.36]}, "largest_move_of_a_host_atom_Å": 0.96, "the_cell's_moment_μB": 3, "moment_on_the_guest_μB": 2.28, "highest_filled_orbital": {"eV": 1.52, "percent_on_the_guest": 79}, "lowest_empty_orbital": {"eV": 2.86, "percent_on_the_guest": 66}}, "0": {"nearest_atoms_Å": {"O": [1.95, 1.95], "Zn": [2.28, 2.55]}, "largest_move_of_a_host_atom_Å": 0.91, "the_cell's_moment_μB": 2, "moment_on_the_guest_μB": 1.67, "highest_filled_orbital": {"eV": 2.09, "percent_on_the_guest": 76}, "lowest_empty_orbital": {"eV": 3.4, "percent_on_the_guest": 77}}}}, "HSE06": {"moments_and_shares": "Hirshfeld's and Voronoi's, in our DFT code", "by_charge": {"+4": {"nearest_atoms_Å": {"O": [1.91, 1.99, 2.06, 2.06, 2.1, 2.14]}, "largest_move_of_a_host_atom_Å": 0.85, "the_cell's_moment_μB": 2, "moment_on_the_guest_μB": 1.47, "highest_filled_orbital": {"eV": 0.39, "percent_on_the_guest": 53}, "lowest_empty_orbital": {"eV": 2.67, "percent_on_the_guest": 64}}, "+3": {"nearest_atoms_Å": {"O": [2.03, 2.03, 2.15, 2.15, 2.17, 2.17], "Zn": [2.47]}, "largest_move_of_a_host_atom_Å": 0.76, "the_cell's_moment_μB": 1, "moment_on_the_guest_μB": 0.79, "highest_filled_orbital": {"eV": 0.95, "percent_on_the_guest": 60}, "lowest_empty_orbital": {"eV": 3.38, "percent_on_the_guest": 69}}, "+2": {"nearest_atoms_Å": {"O": [2.15, 2.16, 2.16, 2.18, 2.19, 2.19], "Mg": [2.39], "Zn": [2.4, 2.41]}, "largest_move_of_a_host_atom_Å": 0.39, "the_cell's_moment_μB": 0, "highest_filled_orbital": {"eV": 1.49, "percent_on_the_guest": 62}, "lowest_empty_orbital": {"eV": 4.49, "percent_on_the_guest": 1}}, "0": {"nearest_atoms_Å": {"O": [1.92, 1.93], "Zn": [2.33, 2.56]}, "largest_move_of_a_host_atom_Å": 0.95, "the_cell's_moment_μB": 2, "moment_on_the_guest_μB": 1.59, "highest_filled_orbital": {"eV": 2.57, "percent_on_the_guest": 51}, "lowest_empty_orbital": {"eV": 4.9, "percent_on_the_guest": 5}}}}, "DD-RSH-CAM": {"moments_and_shares": "Hirshfeld's and Voronoi's, in our DFT code", "by_charge": {"+5": {"nearest_atoms_Å": {"O": [1.85, 1.85, 1.92, 1.94, 2.11, 2.12]}, "largest_move_of_a_host_atom_Å": 0.98, "the_cell's_moment_μB": 3, "moment_on_the_guest_μB": 2.21, "highest_filled_orbital": {"eV": -0.23, "percent_on_the_guest": 0}, "lowest_empty_orbital": {"eV": 4.49, "percent_on_the_guest": 63}}, "+4": {"nearest_atoms_Å": {"O": [1.88, 1.99, 2.02, 2.04, 2.07, 2.13]}, "largest_move_of_a_host_atom_Å": 0.89, "the_cell's_moment_μB": 2, "moment_on_the_guest_μB": 1.58, "highest_filled_orbital": {"eV": 0.36, "percent_on_the_guest": 51}, "lowest_empty_orbital": {"eV": 5.15, "percent_on_the_guest": 66}}, "+3": {"nearest_atoms_Å": {"O": [2.01, 2.02, 2.12, 2.12, 2.16, 2.16], "Zn": [2.47]}, "largest_move_of_a_host_atom_Å": 0.79, "the_cell's_moment_μB": 1, "moment_on_the_guest_μB": 0.85, "highest_filled_orbital": {"eV": 0.9, "percent_on_the_guest": 57}, "lowest_empty_orbital": {"eV": 5.89, "percent_on_the_guest": 70}}, "+2": {"nearest_atoms_Å": {"O": [2.14, 2.15, 2.15, 2.18, 2.19, 2.19], "Mg": [2.38], "Zn": [2.39, 2.4]}, "largest_move_of_a_host_atom_Å": 0.37, "the_cell's_moment_μB": 0, "highest_filled_orbital": {"eV": 1.39, "percent_on_the_guest": 62}, "lowest_empty_orbital": {"eV": 6.38, "percent_on_the_guest": 1}}, "+1": {"nearest_atoms_Å": {"O": [1.91, 1.91, 2.41], "Zn": [2.36]}, "largest_move_of_a_host_atom_Å": 1.0, "the_cell's_moment_μB": 3, "moment_on_the_guest_μB": 2.38, "highest_filled_orbital": {"eV": 2.2, "percent_on_the_guest": 43}, "lowest_empty_orbital": {"eV": 6.36, "percent_on_the_guest": 26}}, "0": {"nearest_atoms_Å": {"O": [1.9, 1.91], "Zn": [2.3, 2.58]}, "largest_move_of_a_host_atom_Å": 0.97, "the_cell's_moment_μB": 2, "moment_on_the_guest_μB": 1.67, "highest_filled_orbital": {"eV": 3.25, "percent_on_the_guest": 50}, "lowest_empty_orbital": {"eV": 6.79, "percent_on_the_guest": 4}}}}}, "structure": {"host": {"relaxed_in": "r²SCAN", "relaxed_by": "our DFT code", "cell": {"a": 3.265, "b": 5.614, "c": 5.153}, "sites": [["Mg", "2a", 0, 0.1706, 0], ["Zn", "2b", 0.5, 0.333, 0.5002], ["O", "2a", 0, 0.1638, 0.6163], ["O", "2b", 0.5, 0.3324, 0.1146]], "starting_structure": "an ordered model of a disordered alloy, made by putting other elements into a structure from the Materials Project or the Crystallography Open Database and relaxing it with the learned potential PET-OMat"}, "defect_in_r²SCAN": {"supercell_vectors_Å": [[-6.529, 5.614, 5.153], [-6.529, 5.614, -5.153], [-6.529, -5.614, 5.153]], "the_16_nearest_atoms_from_the_guest_by_charge_Å": {"+4": [["O", 1.42, 0.76, -1.16], ["O", -1.44, 0.77, -1.16], ["O", 0.0, 1.65, 1.27], ["O", 0.0, -1.77, -1.14], ["O", -1.43, -0.93, 1.26], ["O", 1.44, -0.94, 1.27], ["Zn", 0.01, -2.37, 0.84], ["Mg", -1.84, 1.02, 1.51], ["Mg", 1.83, 1.01, 1.54], ["Mg", -1.71, -1.05, -1.98], ["Mg", 1.69, -1.07, -1.99], ["Zn", -0.02, 1.94, -2.09], ["Zn", -0.01, 3.65, 0.69], ["O", 0.0, 3.66, -1.27], ["Mg", -1.61, -1.14, 3.35], ["Mg", 1.6, -1.14, 3.36]], "+3": [["O", 1.48, 0.79, -1.17], ["O", -1.49, 0.79, -1.16], ["O", 0.0, 1.72, 1.29], ["O", 1.48, -0.95, 1.29], ["O", -1.49, -0.94, 1.28], ["O", 0.0, -1.83, -1.22], ["Zn", -0.01, -2.33, 0.8], ["Mg", -1.82, 1.02, 1.46], ["Mg", 1.81, 1.01, 1.48], ["Zn", -0.01, 1.91, -2.03], ["Mg", 1.68, -1.03, -1.98], ["Mg", -1.69, -1.03, -1.98], ["Zn", -0.01, 3.66, 0.68], ["Zn", 3.26, -1.93, 0.77], ["Mg", -1.62, -1.12, 3.33], ["Mg", 1.61, -1.12, 3.34]], "+2": [["O", 0.0, 1.87, -1.1], ["O", -1.59, -0.94, -1.18], ["O", 1.59, -0.94, -1.17], ["O", -1.54, 0.93, 1.27], ["O", 1.54, 0.93, 1.27], ["O", 0.0, -1.81, 1.29], ["Mg", 0.0, 2.19, 0.97], ["Zn", -1.93, -1.09, 0.94], ["Zn", 1.93, -1.09, 0.95], ["Mg", 0.0, -1.93, -1.91], ["Zn", -1.7, 0.99, -1.9], ["Zn", 1.7, 0.99, -1.9], ["Mg", 0.0, -1.84, 3.31], ["Mg", 0.0, -3.74, 0.74], ["Zn", -1.62, 0.95, 3.33], ["Zn", 1.63, 0.95, 3.33]], "+1": [["O", -1.0, 1.65, -0.01], ["O", 0.87, -1.73, -0.18], ["Zn", 1.6, 0.85, -1.52], ["O", 0.9, 0.48, 2.16], ["Zn", 0.96, -1.55, 1.93], ["Zn", -2.44, 0.44, -0.95], ["Mg", -0.81, 1.55, 2.05], ["Mg", -0.81, -2.46, -0.98], ["O", -2.41, -1.48, -0.38], ["Zn", -2.3, -1.36, 1.61], ["O", 2.87, 1.61, -0.36], ["Mg", 2.56, 1.41, 1.58], ["O", -2.4, 0.47, 2.31], ["O", -0.75, -2.38, 2.3], ["O", 1.08, 0.56, -3.3], ["Mg", -0.72, 3.35, -0.92]], "0": [["O", -0.89, 1.73, 0.15], ["O", 0.9, -1.73, 0.01], ["Zn", 1.75, 0.96, -1.11], ["Zn", -2.38, 0.53, -0.74], ["Zn", 1.01, -1.23, 2.08], ["Mg", -0.79, -2.41, -0.77], ["Mg", -0.58, 1.56, 2.14], ["O", -2.34, -1.39, -0.07], ["O", 1.1, 0.68, 2.66], ["Zn", -2.15, -1.22, 1.91], ["O", 1.23, 0.71, -2.95], ["O", -2.24, 0.63, 2.57], ["O", -0.61, -2.26, 2.59], ["Mg", 2.65, -2.23, -0.66], ["O", 3.05, 1.79, -0.05], ["O", -2.23, 0.64, -2.69]]}}}, "notes": {"on all the methods": ["Charges from +6 to −2 were calculated, in a supercell of 64 atoms whose images lie 10.0 Å apart. There, at one mean-value k-point, away from Γ, VASP relaxed 196 defect structures with PBEsol, and then, with r²SCAN, the best at each charge that the defect held. A relaxation stops, often at its first step in the second functional, once it is predicted to gain under 4 meV more in the first or 8 meV in the second (16 after its first step), and that gain is counted. One that runs out of steps may have up to 50 meV left. The size correction (after Kumagai and Oba) uses a static permittivity of 6.5 to 7.7 by axis. Of the structures in PBEsol, 120 began from random places, at charges of +4, +3, +2, +1 and 0. An earlier best structure at each such charge was also relaxed further in PBEsol, towards a tolerance of 0.2 meV. Where PBEsol left other forms near the best there, the lowest few were relaxed in r²SCAN too. Last, twelve in PBEsol began from the best structure of a nearby charge. That stage found no clearly lower state that is counted. Since the first supercell's size can decide between close structures, four more of them, at charges of +4, +3 and 0, were relaxed in r²SCAN in a larger one too. No clearly lower state came of that. Its best at +6 was so far from stable in PBEsol that it was taken no further.", "Only its likeliest places and some random ones were calculated, so a lower one may have been missed.", "A guest that takes a host atom's site, and leaves that atom between the others, can count as this defect too, but the search often misses such forms. The values aren't compared with those of the two as separate defects, which may cost less.", "Only the nearest neighbours are listed, so longer bonds may be left out.", "Every value leaves out spin–orbit coupling, which in r²SCAN hardly changes the host's gap.", "The host was relaxed with its symmetry kept. On a coarser k-mesh that both codes took, VASP's gap with the supercell's PAW files differs from our DFT code's in HSE06 by −0.040 eV (−1.0%), and in DD-RSH-CAM by −0.059 eV (−1.0%). The conduction-band bottom is set by our DFT code's gap, so depths below it from VASP's cells would change by as much against VASP's own.", "DD-RSH-CAM's share of exact exchange comes from the electronic permittivity in r²SCAN, and wasn't made self-consistent. Fitted to the screening in the random-phase approximation on r²SCAN's bands, its inverse range is 1.39 Å⁻¹.", "The search can still miss a lower structure. In 91 settled defects of a random sample, twelve further random starting structures at each charge that they held lowered the least energy at some Fermi level by over 0.1 eV in 11, in r²SCAN's first supercell. The median of those falls was 0.4 eV (17% of the gap), and the largest 1.9 eV. Counting unstable charges too, 27 of 424 states fell by over 0.1 eV. This record's search had one more round than was tested there, and how often that still misses a structure wasn't measured.", "To scale any error here, 0.1 eV is 2.6% of this crystal's gap in HSE06. The tests and other runs of ours that the methods' notes cite mostly used earlier builds of the programs."], "on r²SCAN": ["Aligned by the mean electrostatic potential, HSE06's valence-band top lies 0.92 eV below r²SCAN's, and its conduction-band bottom 0.29 eV above r²SCAN's, whose gap is 2.66 eV with the supercell's settings. Unless it is said below, a deep level stays put while those edges move, so its depth changes by that edge's shift.", "With r²SCAN, VASP also relaxed the states that are stable or nearly so in a larger supercell, of 160 atoms whose images lie 13.1 Å apart, and corrected them likewise. That changed their energies by −0.28 eV at +4, −0.09 eV at +3, −0.09 eV at +2, −0.08 eV at +1 and −0.10 eV at 0. The results include those changes, while the structures and the relaxation that follows a capture are the first cell's. Any other charge takes the change of the nearest one that was repeated. Counting from the valence-band top, the first cell alone gave (+4/+3) at 0.27 eV; (+3/+2) at 1.17 eV; (+2/+1) at 2.90 eV; (+1/0) at 3.10 eV. A still larger cell might move (+4/+3) by up to as much again, either way.", "At a charge of +2, it has 6 O at 2.17 to 2.22 Å, 1 Mg at 2.40 Å and 2 Zn at 2.41 Å. At a charge of +1, with three unpaired electrons and 80% of the atoms' spin on one Ru, it has 2 O at 1.94 Å, and one Zn atom has moved 1.0 Å away from it. At a charge of +3, with one unpaired electron and 81% of the atoms' spin on one Ru, it has 6 O at 2.05 to 2.20 Å and 1 Zn at 2.47 Å, and 2 Mg atoms have moved 0.7 to 0.8 Å away from it. At a charge of +4, with two unpaired electrons and 76% of the atoms' spin on one Ru, it has 6 O at 1.98 to 2.13 Å, and 2 Mg atoms have moved 0.8 Å away from it. At a charge of 0, with two unpaired electrons and 82% of the atoms' spin on one Ru, it has 2 O at 1.95 Å and 1 Zn at 2.28 Å, and one Zn atom has moved 0.9 Å away from it.", "At a charge of +3 the defect can capture an electron from the conduction-band bottom, which frees 2.70 eV. The atoms then rearrange, by 32.6 amu^½ Å in mass-weighted distance, and give 0.96 eV to phonons, so the emission peaks at 1.73 eV. Of that relaxation, 0.15 eV is the correction for the cell's size, mostly for the ions' polarisation beyond it. The motion and its forces are only those within the cell. An atom moves by 1.5 Å or more, even to the nearest copy of the final structure. Any error in HSE06's gap passes into these energies. So this capture's relaxation probably includes a step from one well to another, which one pair of parabolas doesn't describe, and no phonon energy, Huang–Rhys factor, barrier or width is given. This isn't the light of a transition within Ru's own d or f shells, which wasn't calculated. In our tests of an earlier version of this method in GaN, emission peaks were 0.15 to 0.9 eV too low, or 4 to 26% of its gap.", "Where Ru has a partly filled d or f shell, its levels are less sure, since r²SCAN misplaces such a shell.", "With the Fermi level at the valence-band top, the formation energy is 15.88 eV at a charge of −2. By these runs that charge is never stable, and in a larger cell the defect may not keep it.", "With the Fermi level less than 0.34 eV above the valence-band top its energy is below zero, so it would form until it had pushed the Fermi level back.", "At a charge of +5, where it isn't stable, the last carriers may be the band's own, which only so small a cell holds near the defect. The size correction reaches 8.0 eV in the first supercell, so the energy at a charge of +5, +4, +3 and +2 is less sure. The level (+4/+3) lies inside r²SCAN's own valence band, and would leave the gap if it moved with that edge to HSE06's. The charge +1 is stable by only 0.09 eV, which is within this method's error, so it may not be stable at all. HSE06 often makes so wide a gap too narrow, by a few tenths of an eV or, in the widest, by over 2 eV, so levels may lie further from one edge or both than is given, and one just inside the true gap may be missed. The edges' error also passes into the formation energies of charged states, and of those with a shallow or localised carrier.", "The chemical potentials rest on energies at 0 K in r²SCAN, by our DFT code, of the elements, the host and any competing phases, each relaxed within its symmetry and searched for lower magnetic states in small cells. Those phases were picked from lists of known and predicted crystals by earlier calculations and learned potentials' estimates, so one may have been missed. Unmeasured cells that seem to be only the host with a little of the guest weren't counted."], "on HSE06": ["Our DFT code then relaxed the perfect cell and nine of the defect's structures in HSE06, on the same lattice. The perfect cell's atoms moved by up to 0.01 Å, which gained 0.01 eV, and the defect's structures were given the same moves beforehand. The valence-band top and the gap of 3.87 eV are HSE06's by our DFT code for the crystal's own cell, whose atoms were relaxed likewise, but on a k-mesh and with its symmetry kept. That hardly changed the gap.", "At each structure's end our DFT code searched for a lower electronic state, with the net spin free. The atoms were held in that search, so it can miss a state that is lower only once they have moved. For the states that count it found none more than 0.03 eV lower.", "At a charge of +5 the defect was also relaxed from the structure and spin that it has in DD-RSH-CAM, which gave the state that counts, whose gain on relaxing is from there.", "With r²SCAN, VASP also relaxed the states that are stable or nearly so in a larger supercell, of 160 atoms whose images lie 13.1 Å apart, and corrected them likewise. That changed their energies by −0.28 eV at +4, −0.09 eV at +3, −0.09 eV at +2, −0.08 eV at +1 and −0.10 eV at 0. HSE06 wasn't run in that cell, and its energies at those charges are given the same changes. A still larger cell might move a level by up to as much again, either way. Any other charge takes the change of the nearest one that was repeated.", "As the Fermi level rises through the gap, the defect's charge goes from +4 to +3, then +2, then 0. (+4/+3) lies 0.35 eV above the valence-band top and 3.52 eV below the conduction-band bottom. (+3/+2) lies 1.11 eV above the valence-band top and 2.76 eV below the conduction-band bottom. (+2/0) lies 3.15 eV above the valence-band top and 0.72 eV below the conduction-band bottom. It takes more than one electron at once, but there the charge +1 lies 0.04 eV higher, so near that a negative U isn't shown. No negative state was found to be stable in the gap.", "Counting from the valence-band top, the study from r²SCAN's energies, in the same gap, has (+4/+3) at 0.47 eV; (+3/+2) at 1.17 eV; (+2/+1) at 2.91 eV; (+1/0) at 3.08 eV.", "At a charge of +2, it has 6 O at 2.15 to 2.19 Å, 1 Mg at 2.39 Å and 2 Zn at 2.41 Å. At a charge of +3, with one unpaired electron and 77% of the atoms' spin on one Ru, it has 6 O at 2.03 to 2.17 Å and 1 Zn at 2.47 Å, and 2 Mg atoms have moved 0.7 to 0.8 Å away from it. At a charge of +4, with two unpaired electrons and 73% of the atoms' spin on one Ru, it has 6 O at 1.91 to 2.14 Å, and 2 Mg atoms have moved 0.8 Å away from it. At a charge of 0, with two unpaired electrons and 76% of the atoms' spin on one Ru, it has 2 O at 1.92 Å and 1 Zn at 2.33 Å, and one Zn atom has moved 0.9 Å away from it.", "The defect's own relaxation in HSE06 gained 0.06 eV at +5, 0.11 eV at +4, 0.06 eV at +3, 0.03 eV at +2, 0.03 eV at +1, 0.04 eV at 0, 0.03 eV at −1 and 0.04 eV at −2.", "At a charge of +3 the defect can capture an electron from the conduction-band bottom, which frees 2.76 eV. The atoms then rearrange, by 32.8 amu^½ Å in mass-weighted distance, and give 1.04 eV to phonons, so the emission peaks at 1.72 eV. Of that relaxation, 0.16 eV is the correction for the cell's size, mostly for the ions' polarisation beyond it. The motion and its forces are only those within the cell. An atom moves by 1.5 Å or more, even to the nearest copy of the final structure. Any error in HSE06's gap passes into these energies. So this capture's relaxation probably includes a step from one well to another, which one pair of parabolas doesn't describe, and no phonon energy, Huang–Rhys factor, barrier or width is given. This isn't the light of a transition within Ru's own d or f shells, which wasn't calculated. This hybrid's light, as it's calculated here, wasn't checked against measurement.", "Where Ru has a partly filled d or f shell, its levels are less sure, since its starting structures and spins come from semilocal functionals, and a hybrid too can misplace such a shell.", "HSE06 often makes so wide a gap too narrow, by a few tenths of an eV or, in the widest, by over 2 eV, so levels may lie further from one edge or both than is given, and one just inside the true gap may be missed."], "on DD-RSH-CAM": ["Our DFT code then relaxed the perfect cell and eight of the defect's structures in DD-RSH-CAM, on the same lattice. The perfect cell's atoms moved by up to 0.01 Å, which gained 0.01 eV, and the defect's structures were given the same moves beforehand. The valence-band top and the gap of 5.73 eV are DD-RSH-CAM's by our DFT code for the crystal's own cell, whose atoms were relaxed likewise, but on a k-mesh and with its symmetry kept. That widened the gap by 0.01 eV. DD-RSH-CAM's share of exact exchange falls from 100% at short range to 30% at long range, which is the inverse of the crystal's electronic permittivity, and is half way between at 0.3 Å.", "At each structure's end our DFT code searched for a lower electronic state, with the net spin free. The atoms were held in that search, so it can miss a state that is lower only once they have moved. For the states that count it found none more than 0.03 eV lower.", "With r²SCAN, VASP also relaxed the states that are stable or nearly so in a larger supercell, of 160 atoms whose images lie 13.1 Å apart, and corrected them likewise. That changed their energies by −0.28 eV at +4, −0.09 eV at +3, −0.09 eV at +2, −0.08 eV at +1 and −0.10 eV at 0. DD-RSH-CAM wasn't run in that cell, and its energies at those charges are given the same changes. A still larger cell might move a level by up to as much again, either way. Any other charge takes the change of the nearest one that was repeated.", "As the Fermi level rises through the gap, the defect's charge goes from +5 to +4, then +3, then +2, then +1, then 0. (+5/+4) lies 0.21 eV above the valence-band top and 5.52 eV below the conduction-band bottom. (+4/+3) lies 1.49 eV above the valence-band top and 4.24 eV below the conduction-band bottom. (+3/+2) lies 2.39 eV above the valence-band top and 3.34 eV below the conduction-band bottom. (+2/+1) lies 4.44 eV above the valence-band top and 1.29 eV below the conduction-band bottom. (+1/0) lies 4.63 eV above the valence-band top and 1.11 eV below the conduction-band bottom. No negative state was found to be stable in the gap (though the crossing (0/−1) lies only 0.38 eV inside the conduction band).", "Counting from the valence-band top, the study from r²SCAN's energies, in HSE06's gap of 3.9 eV, has (+4/+3) at 0.47 eV; (+3/+2) at 1.17 eV; (+2/+1) at 2.91 eV; (+1/0) at 3.08 eV. That puts (+4/+3) 3.40 eV, (+3/+2) 2.70 eV, (+2/+1) 0.96 eV and (+1/0) 0.79 eV below HSE06's conduction-band bottom.", "At a charge of +2, it has 6 O at 2.14 to 2.19 Å, 1 Mg at 2.38 Å and 2 Zn at 2.39 Å. At a charge of +3, with one unpaired electron and 84% of the atoms' spin on one Ru, it has 6 O at 2.01 to 2.16 Å, and 2 Mg atoms have moved 0.8 Å away from it. At a charge of +1, with three unpaired electrons and 78% of the atoms' spin on one Ru, it has 2 O at 1.91 Å, and one Zn atom has moved 1.0 Å away from it. At a charge of +4, with two unpaired electrons and 79% of the atoms' spin on one Ru, it has 6 O at 1.88 to 2.13 Å, and 2 Mg atoms have moved 0.8 to 0.9 Å away from it. At a charge of 0, with two unpaired electrons and 78% of the atoms' spin on one Ru, it has 2 O at 1.91 Å and 1 Zn at 2.30 Å, and one Zn atom has moved 1.0 Å away from it.", "The defect's own relaxation in DD-RSH-CAM gained 0.38 eV at +5, 0.27 eV at +4, 0.14 eV at +3, 0.07 eV at +2, 0.07 eV at +1, 0.09 eV at 0, 0.08 eV at −1 and 0.12 eV at −2.", "At a charge of +3 the defect can capture an electron from the conduction-band bottom, which frees 3.34 eV. The atoms then rearrange, by 32.6 amu^½ Å in mass-weighted distance, and give 1.10 eV to phonons, so the emission peaks at 2.24 eV. Of that relaxation, 0.16 eV is the correction for the cell's size, mostly for the ions' polarisation beyond it. The motion and its forces are only those within the cell. An atom moves by 1.5 Å or more, even to the nearest copy of the final structure. Any error in DD-RSH-CAM's gap passes into these energies. So this capture's relaxation probably includes a step from one well to another, which one pair of parabolas doesn't describe, and no phonon energy, Huang–Rhys factor, barrier or width is given. This isn't the light of a transition within Ru's own d or f shells, which wasn't calculated. This hybrid's light, as it's calculated here, wasn't checked against measurement.", "Where Ru has a partly filled d or f shell, its levels are less sure, since its starting structures and spins come from semilocal functionals, and a hybrid too can misplace such a shell. That near the valence-band top, and at so high a charge, (+5/+4) may not lie in the gap at all, given the error of the correction for the cell's size. At a charge of +5 the correction for the cell's size is 6.6 eV. It takes the charge as a point, and hasn't been tested here at so high a charge, so what rests on that state is less sure than usual.", "The charge +1 is stable by only 0.09 eV, which is within this method's error, so it may not be stable at all. In our tests on oxides of Zn, Cd or main-group metals, DD-RSH-CAM's gap was usually wider than the measured one, in nine of them by 0.7 eV on average. So this gap may be too wide, and levels may lie nearer one edge or both than is given."]}, "run_times": ["HSE06 single point, with a search for lower states, in our DFT code, 2 runs (64 to 65 atoms): 84 to 159 s each on 8 vCPUs (AMD EPYC).", "HSE06 relaxation, with a search for lower states, in our DFT code, 11 runs (64 to 65 atoms): 133 to 2,633 s each on 8 vCPUs (AMD EPYC, Intel Xeon).", "HSE06 band edges of the host in our DFT code (8 atoms): 12 s on 16 vCPUs (AMD EPYC).", "HSE06 relaxation of the host's own cell in our DFT code (8 atoms): 16 s on 8 vCPUs (AMD EPYC).", "HSE06 band edges of the host in our DFT code (8 atoms): 24 s on 8 vCPUs (AMD EPYC).", "DD-RSH-CAM single point, with a search for lower states, in our DFT code, 2 runs (64 to 65 atoms): 200 to 240 s each on 8 vCPUs (AMD EPYC).", "DD-RSH-CAM relaxation, with a search for lower states, in our DFT code, 10 runs (64 to 65 atoms): 191 to 6,062 s each on 8 vCPUs (AMD EPYC, Intel Xeon).", "DD-RSH-CAM band edges of the host in our DFT code (8 atoms): 14 s on 16 vCPUs (AMD EPYC).", "DD-RSH-CAM relaxation of the host's own cell in our DFT code (8 atoms): 81 s on 8 vCPUs (Intel Xeon).", "DD-RSH-CAM band edges of the host in our DFT code (8 atoms): 54 s on 8 vCPUs (Intel Xeon).", "HSE06 single point of a reference in our DFT code (2 atoms): 45 s on 8 vCPUs (AMD EPYC).", "r²SCAN single point, with a search for lower states, in our DFT code, 6 runs (64 to 65 atoms): 29 to 146 s each on 8 vCPUs (AMD EPYC, Intel Xeon).", "r²SCAN single point of a reference in our DFT code (2 atoms): 10 s on 8 vCPUs (AMD EPYC).", "G₀W₀ of the host in our DFT code (8 atoms): 10 s on 16 vCPUs (AMD EPYC).", "G₀W₀ of a doped supercell in our DFT code (65 atoms): 50 s on 16 vCPUs (Intel Xeon)."]}